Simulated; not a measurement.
{"formula": "Mg2SiO4", "space_group": "Pnma", "property": "the elastic constants, and the bulk, shear and Young's moduli", "method": {"name": "small strains, starting from the crystal as relaxed in rVV10", "program": "VASP 6.6.1", "run_in": "rVV10", "as_run": ["VASP strained the relaxed crystal, in rVV10."], "in_general": "The cell is strained slightly along each independent direction, its atoms are relaxed, and the elastic constants are read from the stresses, in the ground state's own method and magnetic order. The moduli are Hill's means for a dense polycrystal at 0 K. They say how a perfect crystal gives at first, and nothing of when it yields or breaks. Our DFT code, VASP or ABINIT gives the forces and stresses, and our own scripts fit the constants to them. Outside our DFT code they also relax the atoms, and they correct VASP's stress for its cutoff."}, "notes": ["VASP strained the relaxed crystal, in rVV10."], "values": {"bulk_modulus_in_GPa": 123, "shear_modulus_in_GPa": 76, "Young's_modulus_in_GPa": 189}, "structure": {"cell": {"a": 10.283, "b": 6.034, "c": 4.805}, "sites": [["Mg", "4a", 0, 0, 0], ["Mg", "4c", 0.2223, 0.25, 0.4913], ["Si", "4c", 0.4056, 0.25, 0.9273], ["O", "4c", 0.0533, 0.25, 0.7222], ["O", "4c", 0.4082, 0.25, 0.2672], ["O", "8d", 0.1635, 0.5322, 0.2767]], "relaxed_in": "rVV10", "starting_structure": "a measured one from the Crystallography Open Database"}, "notes_on_the_results": {"notes": ["Elastic constants in GPa (atoms relaxed under strains of about 1%, x along a and y in the plane of a and b): C₁₁ = 190, C₁₂ = 69.4, C₁₃ = 64.6, C₂₂ = 224, C₂₃ = 65.6, C₃₃ = 308, C₄₄ = 75.1, C₅₅ = 76.3, C₆₆ = 61.8.", "A polycrystal, by Hill's mean: bulk modulus 123 GPa, shear modulus 76.0 GPa, Young's modulus 189 GPa, Poisson's ratio 0.24."]}, "run_times": {"this_calculation": ["The learned potential PET-OMat, finite-difference Hessian to precondition DFT's relaxation, 7 runs (28 atoms): 9 to 14 s each on 4 vCPUs (AMD EPYC), summing to 87 s.", "VASP, rVV10 relaxation in a fixed cell for the elastic constants, 7 runs (28 atoms, 72 k-points): from 2.0 min (2 steps) to 6.1 min (3 steps) on 32 vCPUs, summing to 30 min.", "Together these used 16 vCPU-hours."]}}